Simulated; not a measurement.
{"material": "RhSi on diamond(001)", "family": "contacts to diamond", "design": {"semiconductor": "diamond", "face": "(001)", "contact": "RhSi", "termination": null}, "name": "RhSi on diamond(001)", "semiconductor": "diamond", "semiconductor_face": "(001)", "contact": "RhSi", "contact_structure": "FeSi type", "contact_space_group": "P2_13", "spin": "none, so any magnetic order is left out", "terminating_element": null, "segregated_element": null, "method": "Periodic cells of alternating semiconductor and contact, each with two interfaces and its own orientation of the contact, which takes the strain. The learned potential PET-MAD chose each cell's endings and arrangement. Our DFT code then relaxed all but the semiconductor's middle in r²SCAN (PAW, 480 eV). A barrier joins r²SCAN's Fermi level to the bulk's HSE06 band edges through the electrostatic potential in that middle, with spin–orbit coupling in the valence edge. It and the interface energy are means of the cell's two interfaces. The interface energy is against the bulk semiconductor and the strained contact, whose strain energy is the learned potential's, at the chemical potentials given, which are in the middle of any range that is left free, and against the pure element for any added atoms. That with no reservoir has each cell at the potentials that favour it least, of those that the two crystals allow. A relaxation has settled once its forces are under 0.12 eV/Å and the next step promises under 0.03 eV, or once they are under 0.35 eV/Å and two steps have gained under 0.03 eV.", "check_against_measurements": {"summary": "This method failed its comparison with measurements on such contacts. Against published hole barriers of 38 contacts on bare or terminated diamond, it was 0.62 eV off (root mean square), and 0.31 eV too high on average. The difference between two contacts or terminations was 0.66 eV off, which ties with the 0.67 eV of predicting none. Compounds and interface energies are unchecked. That comparison came before terminated faces were made to keep their order, and a rerun of most of those cases was no better. The calculated gap is 5.30 eV, against a measured 5.47 (as quoted by Baumann and Nemanich, Journal of Applied Physics 83, 2072, 1998). So these values are this method's, and aren't known to be a real contact's.", "properties": {}}, "notes": ["with one cell, the barrier is that of the arrangement found, and another search could give a different one", "every interface is clean and at 0 K; the search lets the outer 3 to 4 Å of each crystal mix, which for a reactive metal can take up most or all of the contact, as that may be only 11 Å thick", "the search is short and can miss the lowest arrangement, and the barriers have no image lowering or band bending", "the k-mesh is shifted to leave out the zone's centre, so states at a band's very edge aren't sampled; a negative barrier means that the Fermi level lies in the band, and its size is rough", "VASP supplied the band edges' small steps from the k-mesh to the true extrema, and the spin–orbit shift"], "electron_barrier_eV": 4.59, "hole_barrier_eV": 0.7, "hse06_band_gap_eV": 5.3, "interface_energy_J_per_m2": 4.13, "interface_energy_with_no_reservoir_J_per_m2": 4.58, "values_are": "means over the cells", "cells_without_a_result": 0, "barrier_standard_error_eV": 0.14, "barrier_standard_error_is": "from the 0.14 eV by which such a contact's cells usually scatter", "chemical_potentials_against_the_elements_eV": {"C": 0.0, "Rh": -0.81, "Si": -0.81}, "cells": [{"contact_face": "(110)", "contact_strains_percent": [-1.2, -6.9], "area_angstrom2": 57.1, "formula": "C189Rh32Si36", "electron_barrier_eV": 4.59, "hole_barrier_eV": 0.7, "interface_energy_J_per_m2": 4.13, "k_mesh": [4, 4, 1], "largest_force_eV_per_angstrom": 0.15, "relaxation_settled": true, "thickest_mixed_layer_angstrom": 0.0, "contact_atoms": 68, "contact_atoms_over_3.6_angstrom_from_the_semiconductors": 46, "structure_from_the_learned_potential": {"lattice_angstrom": [[-7.553, 0.0, 0.0], [-2.518, -7.553, 0.0], [-1.694, 0.599, 34.475]], "species": ["Si", "Rh", "Si", "Rh", "Rh", "Rh", "Rh", "Rh", "Rh", "Rh", "Si", "Si", "Si", "Si", "Si", "Si", "C", "C", "C", "C", "C", "C", "C", "C", "C", "C", "C", "C", "C", "C", "C", "C", "C", "C", "C", "C", "C", "C", "C", "C", "C", "C", "C", "C", "C", "C", "C", "C", "C", "C", "C", "C", "C", "C", "C", "C", "C", "C", "C", "C", "C", "C", "C", "C", "C", "C", "C", "C", "C", "C", "C", "C", "C", "C", "C", "C", "C", "C", "C", "C", "C", "C", "C", "C", "C", "C", "C", "C", "C", "C", "C", "C", "C", "C", "C", "C", "C", "C", "C", "C", "C", "C", "C", "C", "C", "C", "C", "C", "C", "C", "C", "C", "C", "C", "C", "C", "C", "C", "C", "C", "C", "C", "C", "C", "C", "C", "C", "C", "C", "C", "C", "C", "C", "C", "C", "C", "C", "C", "C", "C", "C", "C", "C", "C", "C", "C", "C", "C", "C", "C", "C", "C", "C", "C", "C", "C", "C", "C", "C", "C", "C", "C", "C", "C", "C", "C", "C", "C", "C", "C", "C", "C", "C", "C", "C", "C", "C", "C", "C", "C", "C", "C", "C", "C", "C", "C", "C", "C", "C", "C", "C", "C", "C", "C", "C", "C", "C", "C", "C", "C", "C", "C", "C", "C", "C", "Si", "Si", "Rh", "Si", "Si", "Si", "Si", "Rh", "Rh", "Rh", "Rh", "Rh", "Si", "Rh", "Rh", "Si", "Si", "Si", "Si", "Si", "Si", "Si", "Rh", "Rh", "Rh", "Rh", "Rh", "Rh", "Rh", "Rh", "Si", "Si", "Si", "Si", "Si", "Si", "Si", "Si", "Rh", "Rh", "Rh", "Rh", "Rh", "Rh", "Rh", "Rh", "Si", "Si", "Si", "Si", "Si", "Si"], "cartesian_positions_angstrom": [[-4.571, -6.492, -13.793], [-3.851, -4.221, -13.755], [-7.154, -2.779, -13.742], [-6.351, -0.562, -13.67], [-1.36, -1.166, -13.122], [-6.356, -4.877, -13.006], [-3.832, -0.203, -12.885], [-1.378, -4.001, -12.829], [-2.835, -6.284, -11.854], [-4.816, -2.589, -11.763], [-7.396, -0.967, -11.431], [-4.803, -4.913, -11.278], [-2.566, -2.974, -11.12], [-5.199, -0.115, -11.116], [-2.364, -0.049, -11.083], [-7.63, -4.698, -11.055], [-7.602, -6.237, -9.871], [-5.042, -6.168, -9.854], [-2.479, -1.449, -9.851], [-2.552, -5.767, -9.751], [-7.536, -1.774, -9.737], [-5.016, -1.696, -9.707], [-5.012, -3.359, -9.697], [-7.539, -3.415, -9.669], [-2.521, -4.136, -9.644], [-6.307, -6.249, -8.993], [-8.835, -6.217, -8.96], [-3.8, -6.201, -8.945], [-3.734, -1.348, -8.931], [-1.255, -1.373, -8.935], [-6.292, -1.388, -8.894], [-6.278, -3.689, -8.859], [-3.778, -3.765, -8.836], [-8.803, -3.778, -8.821], [-6.324, -0.011, -8.101], [-3.78, -0.009, -8.093], [-1.239, -0.008, -8.094], [-6.299, -5.01, -8.034], [-3.838, -5.02, -7.961], [-8.767, -5.029, -7.964], [-3.726, -2.531, -7.941], [-1.289, -2.538, -7.935], [-6.286, -2.523, -7.895], [-2.516, -0.004, -7.181], [-5.04, -0.003, -7.183], [-7.561, -0.008, -7.171], [-2.522, -5.031, -7.109], [-5.06, -5.037, -7.101], [-7.537, -5.037, -7.103], [-5.018, -2.516, -7.066], [-7.558, -2.525, -7.06], [-2.512, -2.522, -7.061], [-7.541, -6.309, -6.25], [-2.515, -6.301, -6.252], [-5.043, -6.308, -6.246], [-5.025, -1.246, -6.23], [-7.56, -1.248, -6.223], [-2.513, -1.248, -6.228], [-2.517, -3.789, -6.202], [-5.04, -3.779, -6.2], [-7.554, -3.786, -6.199], [-3.775, -6.301, -5.352], [-6.292, -6.307, -5.342], [-8.807, -6.301, -5.354], [-3.773, -1.24, -5.336], [-6.29, -1.251, -5.34], [-1.26, -1.244, -5.335], [-6.297, -3.782, -5.322], [-3.775, -3.79, -5.328], [-1.262, -3.788, -5.323], [-6.294, -2.521, -4.449], [-6.295, -5.039, -4.446], [-3.777, -2.521, -4.454], [-3.776, -5.04, -4.448], [-8.811, -5.043, -4.449], [-8.812, -7.55, -4.454], [-3.774, 0.0, -4.445], [-1.259, -2.518, -4.448], [-3.778, -7.551, -4.45], [-2.518, -5.036, -3.561], [-2.518, -2.518, -3.561], [-7.553, -5.036, -3.561], [-7.553, -2.518, -3.561], [-7.553, 0.0, -3.561], [-5.036, -5.036, -3.561], [-5.036, -2.518, -3.561], [-5.036, 0.0, -3.561], [-2.518, 0.0, -3.561], [-2.518, -3.777, -2.67], [-2.518, -1.259, -2.67], [-7.553, -3.777, -2.67], [-7.553, -1.259, -2.67], [-2.518, -6.294, -2.67], [-5.036, -3.777, -2.67], [-5.036, -1.259, -2.67], [-7.553, -6.294, -2.67], [-5.036, -6.294, -2.67], [-8.812, -6.294, -1.78], [-1.259, -3.777, -1.78], [-6.294, -6.294, -1.78], [-6.294, -3.777, -1.78], [-6.294, -1.259, -1.78], [-3.777, -6.294, -1.78], [-3.777, -3.777, -1.78], [-3.777, -1.259, -1.78], [-1.259, -1.259, -1.78], [-8.812, -5.036, -0.89], [-1.259, -2.518, -0.89], [-6.294, -5.036, -0.89], [-6.294, -2.518, -0.89], [-6.294, 0.0, -0.89], [-3.777, -5.036, -0.89], [-3.777, -2.518, -0.89], [-3.777, 0.0, -0.89], [-1.259, 0.0, -0.89], [-7.553, -7.553, 0.0], [-7.553, -5.036, 0.0], [-5.036, -7.553, 0.0], [-5.036, -5.036, 0.0], [-5.036, -2.518, 0.0], [-2.518, -7.553, 0.0], [-2.518, -5.036, 0.0], [-2.518, -2.518, 0.0], [-7.553, -2.518, 0.0], [-7.553, -6.294, 0.89], [-7.553, -3.777, 0.89], [-5.036, -6.294, 0.89], [-5.036, -3.777, 0.89], [-5.036, -1.259, 0.89], [-2.518, -6.294, 0.89], [-2.518, -3.777, 0.89], [-2.518, -1.259, 0.89], [-7.553, -1.259, 0.89], [-3.777, -1.259, 1.78], [-6.294, -6.294, 1.78], [-1.259, -1.259, 1.78], [-3.777, -6.294, 1.78], [-3.777, -3.777, 1.78], [-6.294, -1.259, 1.78], [-8.812, -6.294, 1.78], [-8.812, -3.777, 1.78], [-6.294, -3.777, 1.78], [-6.294, -7.553, 2.67], [-6.294, -5.036, 2.67], [-3.777, -7.553, 2.67], [-3.777, -5.036, 2.67], [-3.777, -2.518, 2.67], [-8.812, -7.553, 2.67], [-8.812, -5.036, 2.67], [-1.259, -2.518, 2.67], [-6.294, -2.518, 2.67], [-2.518, -2.518, 3.561], [-2.518, 0.0, 3.561], [-7.553, -2.518, 3.561], [-2.518, -7.553, 3.561], [-2.518, -5.036, 3.561], [-5.036, -2.518, 3.561], [-7.553, -7.553, 3.561], [-7.553, -5.036, 3.561], [-5.036, -5.036, 3.561], [-7.549, -1.256, 4.428], [-7.546, -3.778, 4.433], [-7.544, -6.295, 4.437], [-2.526, -6.29, 4.434], [-5.028, -1.272, 4.455], [-2.526, -3.763, 4.453], [-2.529, -1.25, 4.464], [-5.029, -3.79, 4.464], [-5.039, -6.301, 4.48], [-8.81, -6.286, 5.264], [-1.26, -3.748, 5.292], [-6.288, -1.283, 5.304], [-1.258, -1.226, 5.316], [-6.287, -3.815, 5.343], [-3.774, -6.281, 5.374], [-6.305, -6.318, 5.385], [-3.787, -1.272, 5.4], [-3.78, -3.77, 5.399], [-8.809, -5.022, 6.104], [-8.818, -7.544, 6.11], [-1.244, -2.453, 6.163], [-6.293, -2.582, 6.188], [-3.765, -7.542, 6.249], [-6.311, -5.078, 6.281], [-3.76, -5.021, 6.298], [-3.811, -0.018, 6.314], [-3.776, -2.523, 6.331], [-7.548, -2.504, 7.023], [-9.997, -7.538, 7.036], [-7.649, -5.045, 7.074], [-2.407, -5.022, 7.084], [-7.692, -7.54, 7.131], [-2.425, -2.505, 7.188], [-5.123, -2.538, 7.211], [-2.504, -0.025, 7.219], [-5.048, -5.06, 7.245], [-7.918, -3.739, 7.843], [-7.18, -1.257, 7.849], [-2.131, -6.29, 7.873], [-1.97, -3.776, 7.907], [-5.568, -1.225, 7.952], [-8.089, -6.261, 7.946], [-2.343, -1.29, 8.078], [-5.005, -6.349, 8.09], [-5.168, -3.813, 8.118], [-0.867, -1.013, 9.224], [-6.757, -3.891, 9.373], [-3.323, -6.24, 9.658], [-5.757, -6.77, 9.732], [-2.076, -4.11, 9.748], [-5.194, -0.801, 9.743], [-4.309, -3.85, 9.765], [-7.989, -5.928, 10.12], [-3.039, -1.73, 10.285], [-5.605, -2.502, 11.153], [-5.437, -5.253, 11.446], [-0.484, -1.316, 11.529], [-4.557, -7.328, 12.09], [-1.904, -3.839, 12.064], [-4.427, -0.045, 12.178], [-7.2, -3.748, 12.234], [-3.69, -2.273, 12.688], [-8.814, -6.105, 12.59], [-3.674, -5.078, 13.167], [-6.256, -1.288, 13.23], [-6.271, -5.916, 13.804], [-1.222, -2.112, 13.754], [-5.448, -3.589, 13.854], [-2.957, -7.268, 13.858], [-7.978, -4.319, 14.532], [-2.939, -0.553, 14.548], [-2.952, -3.397, 14.87], [-8.006, -7.173, 14.898], [-4.502, -5.651, 15.588], [-7.035, -1.86, 15.549], [-2.14, -5.631, 15.59], [-4.66, -1.876, 15.569], [-1.219, -0.319, 16.244], [-6.243, -4.098, 16.214], [-1.21, -3.204, 16.67], [-6.252, -6.987, 16.672], [-3.733, -4.032, 17.243], [-6.264, -0.24, 17.232], [-2.964, -1.694, 17.284], [-7.998, -5.447, 17.28], [-5.485, -2.461, 17.912], [-2.956, -6.232, 17.987], [-8.002, -1.519, 18.338], [-5.476, -5.3, 18.344], [-1.988, -3.79, 19.007], [-4.523, -0.006, 18.969], [-7.19, -3.766, 19.002], [-2.152, -0.002, 19.039], [-8.828, -5.959, 19.706], [-3.795, -2.219, 19.639], [-6.227, -1.41, 20.176], [-3.726, -5.209, 20.259]]}, "structure_relaxed_in_r2scan": {"lattice_angstrom": [[-7.553, 0.0, 0.0], [-2.518, -7.553, 0.0], [-1.766, 0.581, 34.526]], "species": ["Si", "Rh", "Si", "Rh", "Rh", "Rh", "Rh", "Rh", "Rh", "Rh", "Si", "Si", "Si", "Si", "Si", "Si", "C", "C", "C", "C", "C", "C", "C", "C", "C", "C", "C", "C", "C", "C", "C", "C", "C", "C", "C", "C", "C", "C", "C", "C", "C", "C", "C", "C", "C", "C", "C", "C", "C", "C", "C", "C", "C", "C", "C", "C", "C", "C", "C", "C", "C", "C", "C", "C", "C", "C", "C", "C", "C", "C", "C", "C", "C", "C", "C", "C", "C", "C", "C", "C", "C", "C", "C", "C", "C", "C", "C", "C", "C", "C", "C", "C", "C", "C", "C", "C", "C", "C", "C", "C", "C", "C", "C", "C", "C", "C", "C", "C", "C", "C", "C", "C", "C", "C", "C", "C", "C", "C", "C", "C", "C", "C", "C", "C", "C", "C", "C", "C", "C", "C", "C", "C", "C", "C", "C", "C", "C", "C", "C", "C", "C", "C", "C", "C", "C", "C", "C", "C", "C", "C", "C", "C", "C", "C", "C", "C", "C", "C", "C", "C", "C", "C", "C", "C", "C", "C", "C", "C", "C", "C", "C", "C", "C", "C", "C", "C", "C", "C", "C", "C", "C", "C", "C", "C", "C", "C", "C", "C", "C", "C", "C", "C", "C", "C", "C", "C", "C", "C", "C", "C", "C", "C", "C", "C", "C", "Si", "Si", "Rh", "Si", "Si", "Si", "Si", "Rh", "Rh", "Rh", "Rh", "Rh", "Si", "Rh", "Rh", "Si", "Si", "Si", "Si", "Si", "Si", "Si", "Rh", "Rh", "Rh", "Rh", "Rh", "Rh", "Rh", "Rh", "Si", "Si", "Si", "Si", "Si", "Si", "Si", "Si", "Rh", "Rh", "Rh", "Rh", "Rh", "Rh", "Rh", "Rh", "Si", "Si", "Si", "Si", "Si", "Si"], "cartesian_positions_angstrom": [[-4.49, -6.545, -13.758], [-3.833, -4.272, -13.554], [-7.084, -2.816, -13.751], [-6.308, -0.588, -13.744], [-1.301, -1.22, -13.13], [-6.35, -4.91, -12.99], [-3.798, -0.214, -12.923], [-1.347, -4.026, -12.844], [-2.622, -6.458, -11.879], [-5.028, -2.471, -11.723], [-7.26, -1.206, -11.479], [-4.764, -4.867, -11.277], [-2.609, -2.934, -11.166], [-5.35, 0.346, -11.407], [-2.314, -0.022, -11.101], [-7.618, -4.646, -11.042], [-7.587, -6.195, -9.846], [-5.017, -6.153, -9.868], [-2.49, -1.422, -9.871], [-2.533, -5.799, -9.777], [-7.54, -1.788, -9.722], [-5.026, -1.79, -9.673], [-5.033, -3.319, -9.642], [-7.553, -3.411, -9.65], [-2.54, -4.136, -9.685], [-6.3, -6.246, -9.006], [-8.822, -6.218, -8.961], [-3.782, -6.205, -8.962], [-3.744, -1.338, -8.961], [-1.259, -1.362, -8.948], [-6.294, -1.38, -8.907], [-6.298, -3.696, -8.841], [-3.768, -3.768, -8.84], [-8.823, -3.777, -8.835], [-6.314, -0.01, -8.115], [-3.779, -0.006, -8.113], [-1.233, -0.001, -8.111], [-6.296, -5.013, -8.036], [-3.829, -5.021, -7.974], [-8.778, -5.028, -7.975], [-3.718, -2.525, -7.948], [-1.301, -2.536, -7.95], [-6.292, -2.519, -7.886], [-2.513, -0.004, -7.194], [-5.039, -0.0, -7.195], [-7.553, -0.005, -7.181], [-2.521, -5.029, -7.109], [-5.056, -5.035, -7.111], [-7.54, -5.035, -7.112], [-5.016, -2.514, -7.07], [-7.567, -2.521, -7.067], [-2.511, -2.514, -7.064], [-7.548, -6.305, -6.255], [-2.521, -6.301, -6.254], [-5.044, -6.306, -6.256], [-5.029, -1.241, -6.237], [-7.562, -1.246, -6.232], [-2.518, -1.241, -6.232], [-2.516, -3.782, -6.201], [-5.034, -3.781, -6.205], [-7.552, -3.783, -6.203], [-3.781, -6.302, -5.356], [-6.295, -6.308, -5.353], [-8.812, -6.302, -5.357], [-3.777, -1.24, -5.342], [-6.295, -1.246, -5.347], [-1.261, -1.243, -5.341], [-6.292, -3.776, -5.325], [-3.776, -3.782, -5.325], [-1.257, -3.784, -5.325], [-6.294, -2.513, -4.449], [-6.294, -5.039, -4.452], [-3.777, -2.513, -4.449], [-3.777, -5.039, -4.45], [-8.812, -5.04, -4.45], [-8.812, -7.551, -4.455], [-3.776, 0.002, -4.449], [-1.259, -2.515, -4.449], [-3.778, -7.55, -4.452], [-2.518, -5.036, -3.561], [-2.518, -2.518, -3.561], [-7.553, -5.036, -3.561], [-7.553, -2.518, -3.561], [-7.553, 0.0, -3.561], [-5.036, -5.036, -3.561], [-5.036, -2.518, -3.561], [-5.036, 0.0, -3.561], [-2.518, 0.0, -3.561], [-2.518, -3.777, -2.67], [-2.518, -1.259, -2.67], [-7.553, -3.777, -2.67], [-7.553, -1.259, -2.67], [-2.518, -6.294, -2.67], [-5.036, -3.777, -2.67], [-5.036, -1.259, -2.67], [-7.553, -6.294, -2.67], [-5.036, -6.294, -2.67], [-8.812, -6.294, -1.78], [-1.259, -3.777, -1.78], [-6.294, -6.294, -1.78], [-6.294, -3.777, -1.78], [-6.294, -1.259, -1.78], [-3.777, -6.294, -1.78], [-3.777, -3.777, -1.78], [-3.777, -1.259, -1.78], [-1.259, -1.259, -1.78], [-8.812, -5.036, -0.89], [-1.259, -2.518, -0.89], [-6.294, -5.036, -0.89], [-6.294, -2.518, -0.89], [-6.294, 0.0, -0.89], [-3.777, -5.036, -0.89], [-3.777, -2.518, -0.89], [-3.777, 0.0, -0.89], [-1.259, 0.0, -0.89], [-7.553, -7.553, 0.0], [-7.553, -5.036, 0.0], [-5.036, -7.553, 0.0], [-5.036, -5.036, 0.0], [-5.036, -2.518, 0.0], [-2.518, -7.553, 0.0], [-2.518, -5.036, 0.0], [-2.518, -2.518, 0.0], [-7.553, -2.518, 0.0], [-7.553, -6.294, 0.89], [-7.553, -3.777, 0.89], [-5.036, -6.294, 0.89], [-5.036, -3.777, 0.89], [-5.036, -1.259, 0.89], [-2.518, -6.294, 0.89], [-2.518, -3.777, 0.89], [-2.518, -1.259, 0.89], [-7.553, -1.259, 0.89], [-3.777, -1.259, 1.78], [-6.294, -6.294, 1.78], [-1.259, -1.259, 1.78], [-3.777, -6.294, 1.78], [-3.777, -3.777, 1.78], [-6.294, -1.259, 1.78], [-8.812, -6.294, 1.78], [-8.812, -3.777, 1.78], [-6.294, -3.777, 1.78], [-6.294, -7.553, 2.67], [-6.294, -5.036, 2.67], [-3.777, -7.553, 2.67], [-3.777, -5.036, 2.67], [-3.777, -2.518, 2.67], [-8.812, -7.553, 2.67], [-8.812, -5.036, 2.67], [-1.259, -2.518, 2.67], [-6.294, -2.518, 2.67], [-2.518, -2.518, 3.561], [-2.518, 0.0, 3.561], [-7.553, -2.518, 3.561], [-2.518, -7.553, 3.561], [-2.518, -5.036, 3.561], [-5.036, -2.518, 3.561], [-7.553, -7.553, 3.561], [-7.553, -5.036, 3.561], [-5.036, -5.036, 3.561], [-7.552, -1.257, 4.432], [-7.551, -3.779, 4.438], [-7.544, -6.297, 4.436], [-2.528, -6.289, 4.434], [-5.026, -1.27, 4.454], [-2.53, -3.765, 4.454], [-2.527, -1.249, 4.464], [-5.033, -3.789, 4.468], [-5.037, -6.295, 4.475], [-8.81, -6.289, 5.266], [-1.261, -3.753, 5.297], [-6.285, -1.277, 5.301], [-1.26, -1.23, 5.32], [-6.292, -3.812, 5.345], [-3.776, -6.282, 5.372], [-6.302, -6.311, 5.382], [-3.786, -1.264, 5.406], [-3.784, -3.772, 5.4], [-8.812, -5.028, 6.114], [-8.812, -7.542, 6.114], [-1.246, -2.454, 6.171], [-6.295, -2.574, 6.192], [-3.756, -7.545, 6.247], [-6.316, -5.074, 6.287], [-3.759, -5.025, 6.306], [-3.808, -0.006, 6.316], [-3.783, -2.522, 6.343], [-7.547, -2.498, 7.029], [-9.995, -7.536, 7.046], [-7.645, -5.036, 7.094], [-2.414, -5.027, 7.098], [-7.68, -7.537, 7.137], [-2.437, -2.509, 7.189], [-5.127, -2.541, 7.219], [-2.499, -0.024, 7.211], [-5.046, -5.069, 7.24], [-7.912, -3.73, 7.842], [-7.182, -1.252, 7.851], [-2.127, -6.291, 7.889], [-1.984, -3.777, 7.908], [-5.569, -1.225, 7.956], [-8.089, -6.261, 7.948], [-2.343, -1.285, 8.061], [-5.003, -6.353, 8.074], [-5.164, -3.82, 8.115], [-0.892, -1.022, 9.216], [-6.758, -3.891, 9.38], [-3.334, -6.244, 9.697], [-5.787, -6.792, 9.687], [-2.026, -4.088, 9.741], [-5.187, -0.838, 9.749], [-4.295, -3.902, 9.751], [-8.011, -5.949, 10.15], [-3.04, -1.746, 10.323], [-5.593, -2.556, 11.173], [-5.478, -5.32, 11.462], [-0.484, -1.41, 11.517], [-4.584, -7.431, 12.062], [-1.94, -3.893, 12.071], [-4.467, -0.078, 12.163], [-7.227, -3.814, 12.216], [-3.696, -2.298, 12.74], [-8.809, -6.116, 12.663], [-3.71, -5.152, 13.164], [-6.271, -1.349, 13.243], [-6.301, -5.974, 13.819], [-1.236, -2.173, 13.765], [-5.489, -3.652, 13.855], [-2.982, -7.358, 13.847], [-8.018, -4.37, 14.535], [-2.979, -0.61, 14.534], [-2.988, -3.45, 14.917], [-8.034, -7.223, 14.942], [-4.516, -5.716, 15.569], [-7.036, -1.928, 15.561], [-2.159, -5.686, 15.616], [-4.671, -1.927, 15.589], [-1.237, -0.394, 16.241], [-6.264, -4.171, 16.239], [-1.236, -3.25, 16.707], [-6.265, -7.01, 16.705], [-3.77, -4.085, 17.274], [-6.289, -0.301, 17.269], [-2.996, -1.729, 17.326], [-8.028, -5.485, 17.329], [-5.512, -2.517, 17.943], [-3.013, -6.288, 17.941], [-8.034, -1.578, 18.386], [-5.522, -5.32, 18.473], [-2.011, -3.865, 19.073], [-4.536, -0.066, 19.009], [-7.198, -3.784, 19.122], [-2.181, -0.038, 19.062], [-8.86, -6.06, 19.674], [-3.82, -2.279, 19.678], [-6.25, -1.49, 20.241], [-3.771, -5.247, 20.265]]}}], "notes_on_the_results": {"notes": ["the search could add or remove atoms at the chemical potentials given, as if from a reservoir, and the interface energy includes what that gained; had the two crystals been their only source, with pure elements left over, the same cells would give 4.58 J/m², or less if those elements reacted in turn"]}, "run_times": ["structure search with the learned potential PET-MAD (257 atoms): 1,738 s on 16 vCPUs (AMD EPYC).", "r²SCAN relaxation in our DFT code (257 atoms): 636 s on 16 vCPUs (Intel Xeon).", "r²SCAN single point in our DFT code (257 atoms): 1,488 s on 16 vCPUs (Intel Xeon)."]}